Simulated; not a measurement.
{"formula": "AgPdSnS4", "space_group": "Imma", "property": "magnetic moments under pressure", "method": {"name": "r²SCAN, from cells of slightly less and more volume with the shape and atoms relaxed, at 0 K", "program": "dft", "known_error": "In our tests of r²SCAN on three strongly magnetic metals, the net moment's fall with pressure was within 12% of the measured one in two of them, but three times too small in YFe₂, and in 29 crystals whose d ln m/d ln V was 1 or more, another meta-GGA found no magnetic order in half, and typically differed by a factor of two in the rest."}, "notes": ["The values leave out spin–orbit coupling."], "caution": "The crystal's structure or ground state is in some doubt; see the notes after the results.", "structure": {"cell": {"a": 7.5, "b": 7.561, "c": 10.278}, "sites": [["Ag", "4e", 0, 0.25, 0.6409], ["Pd", "4c", 0.25, 0.25, 0.25], ["Sn", "4a", 0, 0, 0], ["S", "8h", 0, 0.0344, 0.245], ["S", "8i", 0.2367, 0.25, 0.0143]], "relaxed_in": "r²SCAN", "starting_structure": "a calculated one from the Alexandria database"}, "values": {"log_moment_slope_with_log_volume": 3.94, "hydrostatic_bulk_modulus_GPa": 80.5}, "ground_state": {"method": "r²SCAN", "program": "dft", "energy_above_hull_meV_per_atom": 19, "magnetic_order": "antiferromagnetic", "kind_of_order_is_decided_in_this_method": false}, "notes_on_the_results": {"notes": ["With 2% less and more volume (steps of 0.02 in ln V), and the shape and atoms relaxed, in the same magnetic order, the pressure changes by +1.69 and −1.53 GPa, which is a bulk modulus of 80.5 GPa. Each 1% of volume changes a by 0.37%, b by 0.26% and c by 0.36%.", "The integral of the spin density's size, which is 0.07 μB per atom, changes by −8.25% when squeezed and by +7.51% when stretched, so d ln m/d ln V is 3.94.", "The remaining notes are on the crystal's structure and ground state.", "The magnetic order is undecided, since the lowest states are too close to rank with confidence. Only some starts reach its moments, and DFT often gives such a metal moments that the real one lacks, so this one's may not be real."]}, "run_times": {"this_property": ["r²SCAN relaxation in a fixed cell, 7 runs (28 atoms, 192 k-points, spin-polarised): from 2.3 min (3 steps) to 4.0 min (5 steps) on 16 vCPUs (AMD EPYC), summing to 20 min."]}}